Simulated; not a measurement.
{"formula": "Mn", "space_group": "I-43m", "property": "dilute substitutional solute", "of": {"solute": "Si"}, "method": {"name": "r²SCAN supercell, relaxed in a fixed cell and corrected for its strain", "program": "dft", "known_error": "In pure non-magnetic metals, plain r²SCAN missed 22 measured heats of solution by 0.13 eV on average and up to 0.5, 32 changes of volume by 0.6 Å³ and up to 3.8, with transition metals' the worst, and 18 bindings with a vacancy by 0.07 eV and up to 0.2, and all three heats at saturation were 0.3 to 0.7 eV too high; no magnet was checked in this functional."}, "notes": ["No site between the atoms was calculated. Each relaxation kept its starting symmetry, so a lower form with less would have been missed. Zero-point motion and the entropy of vibrations are left out.", "An element's sites are numbered in the order in which the structure lists them.", "The remaining notes are on the crystal's structure and ground state.", "A real form can lie above another if it is made at high pressure or temperature. DFT can also misrank two forms, as r²SCAN puts rutile above anatase, and hcp Co above bcc.", "r²SCAN can give a metal moments that are too large, or that the real one lacks, and can choose the wrong order.", "r²SCAN's large moments on Mn made several metals' volumes over 5% too large in our tests."], "caution": "The crystal's structure or ground state is in some doubt; see the notes after the results.", "values": {"replaces": "Mn", "site": ["Mn", "24g", 0.0966, 0.0966, 0.7104], "heat_of_solution_from_its_element_eV": -1.01, "the_same_with_the_replaced_atom_put_in_its_reference_form_eV": -1.13, "heat_of_solution_at_saturation_eV": null, "change_of_volume_Å3_per_solute_atom": -4.6}, "structure": {"cell": {"a": 9.396}, "sites": [["Mn", "2a", 0, 0, 0], ["Mn", "8c", 0.1697, 0.1697, 0.1697], ["Mn", "24g", 0.0966, 0.0966, 0.7104], ["Mn", "24g", 0.1417, 0.1417, 0.4574]], "relaxed_in": "r²SCAN", "starting_structure": "a measured one from the Crystallography Open Database"}, "ground_state": {"method": "r²SCAN", "program": "dft", "energy_above_hull_meV_per_atom": 119, "magnetic_order": "ferrimagnetic"}, "notes_on_the_results": {"notes": ["One atom of Si took the place of one of Mn in a ferrimagnetic supercell of 58 atoms that repeats every 9.4 Å, and the atoms were relaxed in the fixed cell. Each of four unlike sites was calculated.", "Its heat of solution on Mn3 is −1.13 eV, counted from Si (space group Fd-3m). It would be −0.58 eV on Mn4, −0.50 eV on Mn2 and 0.42 eV on Mn1. At saturation the heat on Mn3 is 0.00 eV, with a chemical potential, counted from the element at 0 K, of −1.13 eV for Si, in equilibrium with solid Mn₃Si from our own calculations. That heat depends on how stable solid Mn₃Si really is, for which only a predicted structure was used. The heats in these notes put the replaced atom in its element's reference form, which by this method lies 119 meV per atom below the host. That lowers them by as much, or by more where a compound sets one. The heat at saturation isn't settled for this form of the host, and is only for information.", "Relaxing moves the nearest atoms: 10 Mn by between 0.09 Å inwards and 0.06 Å outwards. By the cell's stress and the host's bulk modulus, each atom of Si would shrink the crystal by 4.6 Å³, or 32% of a mean atom's volume. The Si has next to no moment. It changes the crystal's net moment by +3.63 μB.", "The remaining notes are on the crystal's structure and ground state.", "Its volume ends 17% larger than in the measured structure from which it began, which is beyond the usual error.", "Another structure of this formula, in space group Im-3m, lies 119 meV per atom below the crystal."]}, "run_times": {"this_property": ["Choice of a supercell: 2 s on 16 vCPUs (AMD EPYC).", "r²SCAN single point, 5 runs (spin-polarised): from 79 s (29 atoms, 8×8×8 k-mesh) to 7.2 min (58 atoms, 256 k-points) on 16 vCPUs, summing to 15 min.", "r²SCAN single point, 2 runs (58 atoms, 256 k-points, spin-polarised): 7.2 to 8.1 min each on 32 vCPUs (AMD EPYC).", "r²SCAN relaxation in a fixed cell, 8 runs (58 atoms, 3×3×3 k-mesh, spin-polarised): from 82 s to 4.0 min (both of those: 5 steps) on 16 vCPUs (AMD EPYC), summing to 24 min.", "Together these used 19 vCPU-hours.", "Its runs, timed or not, include those on the perfect crystal, but not any shared ones behind its elements' energies and its competing phases."]}}